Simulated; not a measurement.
{"formula": "Ba4ScWReO12", "space_group": "R3m", "property": "orbital make-up of the electronic states", "method": {"name": "r²SCAN, with Löwdin's projections of the states", "program": "our DFT code", "known_error": "In our tests on 61 crystals, our DFT code and VASP agreed within 0.05 eV on a centre and 1 point on a share nine times in ten, but another choice of orbitals often changes a share by 10 to 60% of itself, and typically moves a centre by 0.1 eV, or by 0.3 for an early metal's d and 0.7 for a metal's p."}, "notes": ["Our DFT code projects the states on free atoms' orbitals, made orthogonal by Löwdin's method, and our own script averages over energy, so counts and shares are approximate.", "A shell's centre is the mean energy of the middle 80% of its filled states, over all its element's atoms, and its marks are the means around their 10% and 90% points. Its count includes its share of the bonds, so a formally empty shell has one too.", "What a shell has below the lowest energy that is counted, as in the 2s bands of N, O and F, is left out, so its count can be short.", "Energies are from the valence-band top, and states are counted down to −12 eV, or −17 for Ba 5p. A shell may have gaps between its marks, so its centre is a mean and needn't be a level. Weight in a distant band can pull a mark far out, and the centre too.", "The shares of the highest filled and the lowest empty state are means over any states that are degenerate with them. Those within 0.3 eV can differ, since a flatter band nearby can outweigh that state.", "The rest of the states lies in shells that aren't named, such as most elements' outer s, or in no orbital, as between the atoms. Most metals' empty p shells aren't projected on, so their neighbours' counts and shares take in part of that weight.", "The empty d shell of Ba is projected on for the shares, and not for the counts.", "The d shells of Ba and Sc are wide enough to take in part of the neighbours' states, so their weight in the filled states can be too high.", "These states are calculated without spin–orbit coupling, which would split Ba 5p, Re 5d and W 5d.", "The remaining notes are on the crystal's structure and ground state.", "The gap in r²SCAN is typically 20 to 30% too narrow, by our tests."], "values": {"filled_shells": {"Ba 5p": {"electrons_per_atom": 5.9, "centre_eV": -10.46, "lower_mark_eV": -11.1, "upper_mark_eV": -8.9}, "Sc 3d": {"electrons_per_atom": 1.3, "centre_eV": -2.32, "lower_mark_eV": -5.3, "upper_mark_eV": -0.9}, "W 5d": {"electrons_per_atom": 3.1, "centre_eV": -3.82, "lower_mark_eV": -4.6, "upper_mark_eV": -3.3}, "Re 5d": {"electrons_per_atom": 3.8, "centre_eV": -5.04, "lower_mark_eV": -5.5, "upper_mark_eV": -4.4}, "O 2p": {"electrons_per_atom": 5.0, "centre_eV": -2.09, "lower_mark_eV": -4.8, "upper_mark_eV": -0.5}}, "shares_within_0.3_eV_of_the_valence_band_top_percent": {"O 2p": 96, "Ba 5d": 2, "the rest": 1}, "shares_within_0.3_eV_of_the_conduction_band_bottom_percent": {"Re 5d": 52, "O 2p": 35, "Ba 5d": 6, "Sc 3d": 3, "W 5d": 1, "the rest": 4}, "shares_of_the_highest_filled_state_percent": {"O 2p": 99, "the rest": 1}, "shares_of_the_lowest_empty_state_percent": {"Re 5d": 53, "O 2p": 31, "Ba 5d": 7, "Sc 3d": 3, "W 5d": 1, "the rest": 4}}, "structure": {"cell": {"a": 5.762, "c": 27.942}, "sites": [["Ba", "3a", 0, 0, 0], ["Ba", "3a", 0, 0, 0.155], ["Ba", "3a", 0, 0, 0.4201], ["Ba", "3a", 0, 0, 0.5817], ["Sc", "3a", 0, 0, 0.2913], ["W", "3a", 0, 0, 0.7109], ["Re", "3a", 0, 0, 0.8697], ["O", "9b", 0.1565, 0.8435, 0.9124], ["O", "9b", 0.1591, 0.8409, 0.744], ["O", "9b", 0.1733, 0.8267, 0.3319], ["O", "9b", 0.1781, 0.8219, 0.5027]], "relaxed_in": "r²SCAN", "starting_structure": "a calculated one from the Materials Project"}, "ground_state": {"method": "r²SCAN", "program": "our DFT code", "energy_above_hull_meV_per_atom": 0, "magnetic_order": "none"}, "notes_on_the_results": {"notes": ["The highest energy at which Ba 5p holds most of the states is −9.82 eV, and the next band begins 4.25 eV above that."]}, "run_times": {"this_property": ["Our DFT code, r²SCAN single point with density of states, 2 runs (19 atoms, 5×5×5 k-mesh, 11×11×11 k-mesh for the density of states): 55 s to 1.7 min each on 16 vCPUs (Intel Xeon).", "Of these, the runs added for the analysis of the shells (methods run: r²SCAN) used 15 vCPU-minutes.", "Of these, the runs added for the analysis of the band edges (methods run: r²SCAN) used 27 vCPU-minutes.", "A calculation may also rest on runs that weren't added for it."]}}